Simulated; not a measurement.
{"material": "amorphous SiO₂/largely crystalline HfO₂ with an oxide layer of 50% Dy and 50% W", "family": "dipole layers between amorphous silica and largely crystalline hafnia", "design": {"dopant": "Dy", "codopant": "W", "share": 50}, "added_cations_1e14_per_cm2": {"Dy": 3.63, "W": 3.63}, "method": "Learned potentials made this structure. NEP89 quenched the two films, and PET-MAD relaxed them, and then, with every mass set to 25 u, melted the middle of the stack at 5000 K, held it at 3200 K for 4.5 ps, cooled it to 1400 K in 9 ps and then to 100 K, and relaxed it. r²SCAN in our DFT code at 500 eV (PAW, Γ point, dipole correction) then relaxed it for up to 12 steps, towards 0.12 eV/Å. Atoms tagged 0 stayed where the potentials put them, and those tagged 2 moved as one body. The undoped stacks' and crystalline oxides' values were calculated beforehand in our DFT code, with the same PAW files. A threshold shift is the vacuum step of a blank, which is the same stack with a layer of HfO₂, less this stack's. The learned potential is poor for open 4f shells, so it melted Y in place of Dy, and only the DFT relaxation tells the two apart. There Dy is trivalent, with its 4f electrons held in the core, so their levels are left out of the gap.", "check_against_measurements": "This method missed its check: for six elements, differences between mean shifts were 0.32 V off, where 0.25 was allowed and predicting no change gives 0.44. That supports a large change's direction, and not its size. The other quantities are unchecked. Measured with Dy alone, in other stacks: about −0.25 V from a 1 nm cap, of which an unknown share reached the interface (Van Elshocht et al., Journal of Vacuum Science and Technology B 27, 209, 2009). No measured shift was compared for W.", "limits": "There is no silicon channel, gate metal or fixed charge, and the layer was put at the interface by hand. The potentials have no explicit long-range electrostatics. PET-MAD's energies favour large dipoles more than r²SCAN's do, so it probably exaggerates differences between layers. The slab's free faces can set its gap. The melt's height is fixed by an assumed volume for each oxide, which the added thickness mostly repeats.", "note": "This is one small glass. Its step scatters from glass to glass by 0.6 to 1.2 V, depending on the layer, so only the mean of many is a prediction. A state's shares are as our DFT code divides it among the atoms, and another division would give other shares.", "caution": "Some of these results are doubtful; see the notes after them.", "zero_of_the_shifts": "The blank only adds HfO₂ to HfO₂, which should shift nothing, yet its vacuum step lies 0.26 ± 0.05 V from that of the stack with no layer, for an unknown cause. So the zero of these shifts is unsure by about that much, and those from the blank were mostly more negative than the measured ones.", "threshold_shift_of_all_cells_V": {"mean": -0.297, "standard_error": 0.073, "cells": 128, "mean_from_the_stack_with_no_layer": -0.032}, "r2SCAN": {"vacuum_step_hafnia_less_silica_eV": -0.933, "slab_gap_eV": 2.9, "highest_filled_state_shares": {"O": 0.93, "Si": 0.0, "Hf": 0.03, "Dy": 0.04, "W": 0.0}, "lowest_empty_state_shares": {"O": 0.42, "Si": 0.02, "Hf": 0.0, "Dy": 0.01, "W": 0.54}, "threshold_shift_V": -0.99, "largest_force_left_eV_per_angstrom": 0.095, "dopants": {"Dy": {"effective_coordination_number": 4.92, "oxygen_bond_angstrom": 2.232, "share_of_its_oxygens_on_Si": 0.29, "share_of_its_oxygens_on_Hf": 0.33}, "W": {"effective_coordination_number": 3.95, "oxygen_bond_angstrom": 1.78, "share_of_its_oxygens_on_Si": 0.19, "share_of_its_oxygens_on_Hf": 0.12}}, "Si_O_Si_bridges": 44, "oxygens_on_one_Si": 9, "O_O_bonds": 0}, "structure_from_the_learned_potentials": {"cell_angstrom": [10.5, 10.5, 30.0], "elements": "O O O O O Si O Si O O O O Si O Si O Si O Si O O O O Si O Si Si Si O Si O O O Si O Si Si O Si Si O O Si O O Si O Si O O O O O O O Si Si O O O O Si O O O O O O Si O O Si O O O O Hf O Hf Hf Hf Hf O O O O O O O Hf O O O O O O Hf O Hf Hf O O O O O O Hf O O O O Hf O Hf O O O Hf O Hf O O O O Hf O O O O O Hf Hf Hf O O Hf Hf O O Hf O Hf Hf Hf O Dy O Dy O O O O O O O O Dy O O O W Dy W O W O O O W O", "tags": "11101000101010011001111111101001000111111101001000110011101000000100001011211122222121222121112122121111212211212121222222112212221211111211211211111111111111111111111111", "positions_angstrom": [[3.694, 1.976, 10.194], [6.66, 7.686, 12.094], [8.366, 5.567, 12.112], [7.817, 4.798, 8.021], [10.166, 4.094, 12.258], [1.522, 1.25, 6.271], [5.402, 3.393, 7.764], [4.64, 0.647, 6.402], [5.943, 0.425, 17.124], [2.52, 8.545, 5.45], [4.153, 4.695, 9.794], [1.077, 5.396, 6.751], [4.342, 0.662, 9.482], [9.558, 6.74, 7.982], [8.636, 4.002, 6.865], [9.607, 0.849, 9.321], [2.267, 6.914, 11.291], [3.071, 0.876, 6.156], [10.462, 2.067, 8.624], [1.691, 8.028, 12.376], [1.239, 5.673, 11.275], [9.591, 5.056, 9.94], [6.876, 2.304, 11.779], [10.058, 5.565, 11.411], [9.761, 1.694, 11.798], [0.098, 8.368, 12.264], [6.649, 0.77, 11.512], [1.106, 8.886, 6.168], [5.997, 5.203, 11.642], [4.436, 5.568, 5.769], [0.708, 10.421, 5.708], [0.569, 2.899, 9.88], [4.964, 9.688, 5.768], [10.241, 6.297, 6.563], [1.336, 2.779, 5.665], [3.73, 8.103, 17.296], [4.416, 4.922, 11.363], [7.963, 10.4, 11.107], [3.35, 2.174, 11.811], [9.462, 0.4, 10.878], [3.682, 6.301, 11.797], [7.485, 6.632, 9.82], [2.011, 4.146, 6.297], [10.45, 9.763, 11.479], [1.316, 8.785, 7.794], [4.153, 4.334, 8.249], [1.778, 2.463, 12.121], [5.995, 3.208, 6.24], [0.04, 7.7, 5.785], [4.352, 5.691, 7.39], [8.851, 2.136, 14.452], [9.868, 7.242, 11.396], [7.597, 3.036, 6.134], [9.241, 5.176, 5.896], [3.1, 10.121, 9.454], [0.372, 2.835, 11.488], [7.15, 6.301, 11.356], [9.753, 3.099, 7.606], [6.349, 0.048, 13.015], [5.626, 4.54, 5.375], [3.855, 8.33, 7.689], [4.02, 8.399, 6.06], [4.667, 7.1, 5.324], [5.421, 1.825, 5.636], [1.115, 1.322, 7.816], [5.545, 0.219, 10.476], [2.792, 3.655, 7.65], [5.012, 0.698, 7.986], [2.661, 8.774, 8.712], [3.067, 4.83, 5.255], [4.051, 3.61, 12.202], [8.626, 5.834, 8.951], [4.02, 0.794, 19.205], [7.658, 2.677, 19.016], [2.27, 2.059, 24.743], [3.673, 4.624, 15.718], [3.971, 9.739, 20.58], [2.284, 8.381, 20.968], [7.52, 8.456, 24.316], [2.268, 5.87, 23.221], [0.519, 8.458, 24.319], [0.52, 3.206, 24.318], [7.52, 6.983, 22.928], [9.007, 7.786, 16.657], [0.519, 9.708, 22.734], [2.377, 3.138, 20.619], [0.52, 1.735, 22.929], [5.77, 7.312, 24.742], [0.52, 4.458, 22.736], [5.89, 6.747, 19.335], [9.267, 9.75, 24.69], [0.615, 5.548, 18.962], [4.372, 8.692, 13.634], [9.228, 8.316, 20.902], [9.268, 2.059, 24.742], [5.517, 3.123, 17.484], [4.02, 8.456, 24.32], [7.518, 1.734, 22.928], [5.954, 1.489, 18.77], [5.768, 5.87, 23.22], [8.492, 5.716, 14.724], [9.257, 3.078, 20.891], [5.829, 5.566, 21.108], [9.266, 0.352, 21.057], [2.269, 7.31, 24.745], [7.562, 5.533, 19.145], [5.768, 0.621, 23.218], [9.269, 7.31, 24.744], [5.833, 0.314, 21.022], [9.947, 8.253, 13.787], [4.017, 4.456, 22.737], [0.542, 9.501, 20.633], [7.519, 9.707, 22.733], [2.203, 6.996, 19.49], [4.017, 9.706, 22.735], [2.661, 6.852, 17.379], [2.267, 9.751, 24.693], [2.268, 0.621, 23.219], [0.519, 6.984, 22.929], [9.269, 0.622, 23.217], [5.769, 2.06, 24.743], [5.768, 4.502, 24.695], [7.6, 8.019, 18.998], [9.385, 5.628, 21.033], [7.519, 3.206, 24.319], [4.019, 1.734, 22.93], [2.189, 5.63, 21.089], [4.019, 6.983, 22.932], [7.517, 4.457, 22.735], [2.266, 4.501, 24.696], [7.45, 4.057, 20.541], [9.269, 5.871, 23.22], [7.465, 9.443, 20.643], [0.377, 2.881, 19.009], [0.569, 6.174, 15.584], [2.168, 1.721, 19.184], [4.036, 4.341, 20.683], [9.268, 4.5, 24.692], [2.252, 0.403, 21.081], [9.327, 1.577, 19.372], [5.77, 9.752, 24.692], [0.493, 4.211, 20.581], [9.307, 6.898, 19.469], [4.019, 3.206, 24.32], [0.435, 3.354, 15.909], [7.76, 3.634, 13.232], [2.44, 7.644, 9.86], [2.992, 10.487, 14.527], [5.63, 8.32, 20.554], [7.655, 0.111, 19.014], [6.91, 8.531, 14.916], [5.562, 3.114, 20.336], [9.402, 1.222, 17.113], [0.857, 0.626, 14.973], [3.901, 1.754, 15.353], [0.588, 0.342, 19.109], [7.077, 9.203, 17.154], [2.771, 2.919, 17.743], [3.438, 9.147, 16.146], [3.725, 0.912, 12.685], [10.156, 1.805, 15.615], [1.834, 4.726, 17.016], [6.076, 8.817, 13.404], [3.466, 8.642, 18.846], [9.594, 6.996, 15.175], [4.048, 5.771, 19.262], [6.081, 3.529, 14.708], [0.468, 8.054, 19.133], [4.749, 3.221, 15.873], [5.346, 7.668, 17.468]]}, "structure_after_r2SCAN": {"cell_angstrom": [10.5, 10.5, 30.0], "elements": "O O O O O Si O Si O O O O Si O Si O Si O Si O O O O Si O Si Si Si O Si O O O Si O Si Si O Si Si O O Si O O Si O Si O O O O O O O Si Si O O O O Si O O O O O O Si O O Si O O O O Hf O Hf Hf Hf Hf O O O O O O O Hf O O O O O O Hf O Hf Hf O O O O O O Hf O O O O Hf O Hf O O O Hf O Hf O O O O Hf O O O O O Hf Hf Hf O O Hf Hf O O Hf O Hf Hf Hf O Dy O Dy O O O O O O O O Dy O O O W Dy W O W O O O W O", "tags": "11101000101010011001111111101001000111111101001000110011101000000100001011211122222121222121112122121111212211212121222222112212221211111211211211111111111111111111111111", "positions_angstrom": [[3.778, 1.974, 10.178], [6.844, 7.569, 12.271], [8.404, 5.377, 12.126], [7.817, 4.798, 8.021], [10.307, 4.023, 12.248], [1.522, 1.25, 6.271], [5.402, 3.393, 7.764], [4.64, 0.647, 6.402], [6.545, 0.885, 17.174], [2.52, 8.545, 5.45], [4.15, 4.697, 9.787], [1.077, 5.396, 6.751], [4.359, 0.628, 9.478], [9.558, 6.74, 7.982], [8.636, 4.002, 6.865], [9.555, 0.871, 9.262], [2.324, 6.911, 11.25], [3.071, 0.876, 6.156], [10.462, 2.067, 8.624], [1.794, 8.07, 12.282], [1.289, 5.681, 11.232], [9.632, 5.102, 9.949], [6.88, 2.203, 11.727], [10.123, 5.51, 11.454], [9.785, 1.606, 11.771], [0.214, 8.429, 12.245], [6.653, 0.664, 11.472], [1.106, 8.886, 6.168], [6.02, 5.159, 11.615], [4.436, 5.568, 5.769], [0.708, 10.421, 5.708], [0.589, 2.866, 9.882], [4.964, 9.688, 5.768], [10.241, 6.297, 6.563], [1.336, 2.779, 5.665], [4.369, 8.524, 17.317], [4.439, 4.935, 11.35], [7.977, 10.324, 11.036], [3.434, 2.172, 11.788], [9.463, 0.345, 10.794], [3.739, 6.328, 11.774], [7.537, 6.622, 9.892], [2.011, 4.146, 6.297], [10.482, 9.669, 11.241], [1.316, 8.785, 7.794], [4.153, 4.334, 8.249], [1.831, 2.262, 12.082], [5.995, 3.208, 6.24], [0.04, 7.7, 5.785], [4.352, 5.691, 7.39], [9.255, 2.368, 14.483], [9.886, 7.156, 11.724], [7.597, 3.036, 6.134], [9.241, 5.176, 5.896], [3.081, 10.13, 9.448], [0.433, 2.732, 11.486], [7.219, 6.216, 11.424], [9.753, 3.099, 7.606], [6.457, -0.033, 12.99], [5.626, 4.54, 5.375], [3.855, 8.33, 7.689], [4.02, 8.399, 6.06], [4.667, 7.1, 5.324], [5.421, 1.825, 5.636], [1.115, 1.322, 7.816], [5.546, 0.106, 10.447], [2.792, 3.655, 7.65], [5.012, 0.698, 7.986], [2.661, 8.774, 8.712], [3.067, 4.83, 5.255], [3.995, 3.652, 12.19], [8.626, 5.834, 8.951], [4.634, 1.301, 19.199], [8.283, 3.196, 19.021], [2.92, 2.59, 24.725], [4.125, 4.966, 15.684], [4.597, 10.24, 20.564], [2.926, 8.894, 20.955], [8.17, 8.987, 24.298], [2.918, 6.401, 23.203], [1.169, 8.988, 24.3], [1.17, 3.737, 24.3], [8.17, 7.514, 22.91], [9.566, 8.215, 16.747], [1.169, 10.239, 22.716], [3.047, 3.67, 20.504], [1.17, 2.266, 22.91], [6.421, 7.842, 24.724], [1.17, 4.989, 22.717], [6.532, 7.256, 19.358], [9.917, 10.281, 24.671], [1.249, 6.052, 18.93], [4.582, 8.622, 13.794], [9.871, 8.837, 20.879], [9.918, 2.59, 24.724], [5.985, 3.519, 17.536], [4.67, 8.987, 24.301], [8.168, 2.264, 22.91], [6.598, 1.967, 18.816], [6.419, 6.401, 23.202], [8.96, 6.18, 14.812], [9.915, 3.601, 20.871], [6.49, 6.087, 21.102], [9.918, 0.876, 21.046], [2.919, 7.84, 24.726], [8.202, 6.046, 19.127], [6.418, 1.152, 23.2], [9.919, 7.84, 24.725], [6.483, 0.85, 20.974], [10.254, 8.68, 13.809], [4.667, 4.987, 22.719], [1.184, 10.016, 20.618], [8.169, 10.238, 22.714], [2.831, 7.484, 19.481], [4.667, 10.237, 22.717], [3.288, 7.287, 17.379], [2.917, 10.282, 24.674], [2.919, 1.152, 23.201], [1.17, 7.515, 22.911], [9.919, 1.152, 23.199], [6.419, 2.591, 24.725], [6.419, 5.033, 24.676], [8.209, 8.539, 19.019], [10.037, 6.153, 20.998], [8.169, 3.736, 24.3], [4.67, 2.265, 22.911], [2.822, 6.138, 21.076], [4.669, 7.513, 22.914], [8.167, 4.988, 22.717], [2.916, 5.032, 24.677], [8.105, 4.584, 20.533], [9.92, 6.401, 23.201], [8.11, 9.966, 20.632], [1.021, 3.409, 18.961], [1.091, 6.615, 15.553], [2.792, 2.205, 19.131], [4.695, 4.85, 20.68], [9.919, 5.03, 24.674], [2.876, 0.929, 21.052], [9.957, 2.102, 19.365], [6.42, 10.282, 24.673], [1.139, 4.733, 20.555], [9.938, 7.431, 19.437], [4.669, 3.736, 24.301], [0.941, 3.776, 15.788], [7.861, 3.448, 13.178], [2.482, 7.605, 9.806], [3.339, 10.748, 14.603], [6.257, 8.85, 20.559], [8.324, 0.617, 19.005], [7.196, 8.719, 15.026], [6.22, 3.632, 20.367], [9.96, 1.736, 17.161], [1.274, 0.955, 15.044], [4.216, 2.01, 15.386], [1.222, 0.851, 19.08], [7.651, 9.648, 17.151], [3.35, 3.311, 17.558], [4.103, 9.582, 16.185], [3.974, 0.973, 12.662], [10.634, 2.221, 15.606], [2.312, 5.178, 16.964], [6.276, 8.766, 13.536], [4.107, 9.109, 18.844], [10.076, 7.423, 15.228], [4.698, 6.278, 19.276], [6.369, 3.631, 14.754], [1.114, 8.567, 19.125], [5.046, 3.473, 15.997], [5.978, 8.107, 17.491]]}, "notes_on_the_results": {"known_limit": "Where our DFT code holds a lanthanide's 4f shell in the core, it uses pslibrary's PAW files with an added f projector. That projector was set by agreement with VASP, so a repeat in VASP isn't wholly independent. "}, "run_times": ["melt and quench of 2 cells with the learned potential PET-MAD, 64 runs (170 atoms): 2,054 to 5,430 s each on 4 vCPUs (AMD EPYC, Intel Xeon).", "r²SCAN relaxation in our DFT code, 128 runs (170 atoms): 115 to 960 s each on 16 vCPUs (AMD EPYC, Intel Xeon).", "HSE06 single point in our DFT code, 4 runs (170 atoms): 704 to 1,156 s each on 16 vCPUs (AMD EPYC, Intel Xeon)."]}